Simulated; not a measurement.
{"formula": "Ca2Ag3InSn4", "space_group": "P-4m2", "property": "plasma frequency and Fermi velocity", "method": {"name": "r²SCAN", "program": "The DFT code and BoltzTraP2 26.3.1", "known_error": "In our tests on 28 metals, its plasma frequencies missed the measured ones by 13% in the median and were mostly too high, most of all in the magnets Fe and FeSn, at 1.7 and 2.6 times the measured."}, "notes": ["BoltzTraP2 interpolated the bands from 216 irreducible k-points. The sums over the Fermi surface are at 300 K, without spin–orbit coupling. The plasma frequency is Drude's, unscreened. All electrons are taken to have one mean free path λ, which isn't calculated. Correlations that make electrons heavier are left out.", "The remaining notes are on the crystal's structure and ground state.", "r²SCAN puts grey tin, the reference for Sn, about 0.1 eV per atom too far below white tin, the metal (against the real difference in Mehl et al., arXiv:2010.07168). So a metal's formation energy can be about 0.1 eV too high for each Sn atom, as our fit to measured intermetallics also finds, with a wide scatter. That changes its energy above the hull only where elemental Sn is a competing phase."], "values": {"plasma_frequency_eV": 4.28, "rms_fermi_velocity_1e5_m_per_s": 8.83, "resistivity_times_mean_free_path_1e-16_ohm_m2": 25.7, "lowest_plasma_frequency_eV": 1.57, "highest_plasma_frequency_eV": 5.12, "resistivity_times_mean_free_path_along_best_axis_1e-16_ohm_m2": 18.2, "resistivity_times_mean_free_path_along_worst_axis_1e-16_ohm_m2": 139}, "structure": {"cell": {"a": 4.492, "c": 12.418}, "sites": [["Ca", "2g", 0, 0.5, 0.2567], ["Ag", "1a", 0, 0, 0], ["Ag", "2g", 0, 0.5, 0.6411], ["In", "1b", 0.5, 0.5, 0], ["Sn", "1c", 0.5, 0.5, 0.5], ["Sn", "1d", 0, 0, 0.5], ["Sn", "2g", 0, 0.5, 0.855]], "relaxed_in": "r²SCAN", "starting_structure": "a guess, made by putting other elements into a known structure and scaling its cell"}, "ground_state": {"method": "r²SCAN", "program": "dft", "energy_above_hull_meV_per_atom": 38, "magnetic_order": "none"}, "notes_on_the_results": {"notes": ["The plasma frequency is 5.12 eV in the ab plane and 1.57 along c, with a root mean square of 4.28. On their own k-mesh, these sums have 0.23 states per eV and atom at the Fermi level.", "The resistivity times λ is 18.2 × 10⁻¹⁶ Ω m² in the ab plane and 139 along c, with a harmonic mean of 25.7."]}, "run_times": {"this_property": ["r²SCAN single point with band energies (10 atoms, 196 k-points, bands at 44 k-points): 43 s on 4 vCPUs (AMD EPYC).", "r²SCAN single point with band energies, 4 runs (10 atoms, 196 k-points): from 17 s (bands at 216 k-points) to 39 s (bands at 320 k-points) on 16 vCPUs (AMD EPYC), summing to 1.8 min.", "BoltzTraP2, band interpolation and Boltzmann transport, 3 runs (10 atoms, 4 bands): from 5 s (44 irreducible k-points) to 6 s (216 irreducible k-points) on 4 vCPUs (Intel Xeon), summing to 16 s.", "Together these used 33 vCPU-minutes."]}}